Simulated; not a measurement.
{"series": "ZrO2 with 2 X on cation sites and 2 N on anion sites, in a cell of 32 formula units, stress-free", "what_changes": "the element X", "about": "These values are gathered from the members' own records, and the series may have further members that aren't given here. A pair of members is compared in the methods that have both. The methods disagree on it if two put it in opposite orders, each by more than any stated margin, and it's otherwise too close to tell if one is within that margin. Signs are counted likewise. A percentage is null where the mean size is within the margin. Agreement between methods doesn't show that they're right.", "quantities": [{"quantity": "the monoclinic (P2₁/c) phase's energy over the polar phase's, in meV per formula unit", "methods_and_checks": ["DFT, from structures that the learned potential PET-MAD proposed. Each semilocal functional has its own relaxations, and any other method is a single point on those of r²SCAN+rVV10. The nearest checks against measurements follow, for r²SCAN+rVV10. The tetragonal phase's energy over the monoclinic's at 0 K, against the heats of that change in hot HfO2 and ZrO2: 28% too high on 2 values (mark 30%); the change is 98% off. This missed our marks. Whether the dopants with which one lab found a high remanent polarisation (Y, La, Sr, Ba, Nd, Sm and Er) favour polar over monoclinic HfO2, at 6.25%, more than those with a low one (Al, Ga, In, Mg, Co and Ni): 42 of 42 pairs go the right way. This met our marks. The order within either group wasn't tested. Which way HfO2's phases move with more Y, Sr, Ba, Mg or Ce, against experiment: 5 of 6 go the right way. This met our marks. The wrong one is Mg's."], "members": [{"member": "Nb", "r²SCAN+rVV10": -40.3, "r²SCAN": -56.1, "PBEsol": -59.1, "LDA": -46.9, "HSE06": -68.5}, {"member": "Ta", "r²SCAN+rVV10": -40.5, "r²SCAN": -56.7, "PBEsol": -59.2, "LDA": -46.7, "HSE06": -69.4}, {"member": "V", "r²SCAN+rVV10": -35.5, "r²SCAN": -49.8, "PBEsol": -55.2, "LDA": -43.7, "HSE06": -62.5}], "agreement": {"margin": 2.0, "all methods": {"on_each_member's_sign": {"agree": 3, "disagree": 0}, "on_each_pair's_order": {"agree": 2, "disagree": 0, "too_close_to_tell": 1}}, "r²SCAN against r²SCAN+rVV10": {"on_each_member's_sign": {"agree": 3, "disagree": 0}, "on_each_pair's_order": {"agree": 2, "disagree": 0, "too_close_to_tell": 1}, "mean_difference": -15.4, "mean_absolute_difference_as_percent_of_the_mean_size": 39.8, "mean_absolute_difference_in_changes_between_members_as_percent_of_their_mean_size": 38.0}, "PBEsol against r²SCAN+rVV10": {"on_each_member's_sign": {"agree": 3, "disagree": 0}, "on_each_pair's_order": {"agree": 2, "disagree": 0, "too_close_to_tell": 1}, "mean_difference": -19.1, "mean_absolute_difference_as_percent_of_the_mean_size": 49.2, "mean_absolute_difference_in_changes_between_members_as_percent_of_their_mean_size": 20.0}, "LDA against r²SCAN+rVV10": {"on_each_member's_sign": {"agree": 3, "disagree": 0}, "on_each_pair's_order": {"agree": 2, "disagree": 0, "too_close_to_tell": 1}, "mean_difference": -7.0, "mean_absolute_difference_as_percent_of_the_mean_size": 18.1, "mean_absolute_difference_in_changes_between_members_as_percent_of_their_mean_size": 40.0}, "HSE06 against r²SCAN+rVV10": {"on_each_member's_sign": {"agree": 3, "disagree": 0}, "on_each_pair's_order": {"agree": 2, "disagree": 0, "too_close_to_tell": 1}, "mean_difference": -28.0, "mean_absolute_difference_as_percent_of_the_mean_size": 72.3, "mean_absolute_difference_in_changes_between_members_as_percent_of_their_mean_size": 38.0}}}, {"quantity": "the tetragonal (P4₂/nmc) phase's energy over the polar phase's, in meV per formula unit", "methods_and_checks": ["DFT, from structures that the learned potential PET-MAD proposed. Each semilocal functional has its own relaxations, and any other method is a single point on those of r²SCAN+rVV10. The nearest checks against measurements follow, for r²SCAN+rVV10. The tetragonal phase's energy over the monoclinic's at 0 K, against the heats of that change in hot HfO2 and ZrO2: 28% too high on 2 values (mark 30%); the change is 98% off. This missed our marks. Whether the dopants with which one lab found a high remanent polarisation (Y, La, Sr, Ba, Nd, Sm and Er) favour polar over monoclinic HfO2, at 6.25%, more than those with a low one (Al, Ga, In, Mg, Co and Ni): 42 of 42 pairs go the right way. This met our marks. The order within either group wasn't tested. Which way HfO2's phases move with more Y, Sr, Ba, Mg or Ce, against experiment: 5 of 6 go the right way. This met our marks. The wrong one is Mg's."], "members": [{"member": "Nb", "r²SCAN+rVV10": 22.0, "r²SCAN": 24.0, "PBEsol": 23.7, "LDA": 10.8, "HSE06": 25.4}, {"member": "Ta", "r²SCAN+rVV10": 28.5, "r²SCAN": 29.5, "PBEsol": 30.2, "LDA": 17.6, "HSE06": 32.3}, {"member": "V", "r²SCAN+rVV10": 2.7, "r²SCAN": 5.7, "PBEsol": 3.0, "LDA": -7.7, "HSE06": 10.6}], "agreement": {"margin": 2.0, "all methods": {"on_each_member's_sign": {"agree": 2, "disagree": 1}, "on_each_pair's_order": {"agree": 3, "disagree": 0}}, "r²SCAN against r²SCAN+rVV10": {"on_each_member's_sign": {"agree": 3, "disagree": 0}, "on_each_pair's_order": {"agree": 3, "disagree": 0}, "mean_difference": 2.0, "mean_absolute_difference_as_percent_of_the_mean_size": 11.3, "mean_absolute_difference_in_changes_between_members_as_percent_of_their_mean_size": 7.8}, "PBEsol against r²SCAN+rVV10": {"on_each_member's_sign": {"agree": 3, "disagree": 0}, "on_each_pair's_order": {"agree": 3, "disagree": 0}, "mean_difference": 1.23, "mean_absolute_difference_as_percent_of_the_mean_size": 7.0, "mean_absolute_difference_in_changes_between_members_as_percent_of_their_mean_size": 5.4}, "LDA against r²SCAN+rVV10": {"on_each_member's_sign": {"agree": 2, "disagree": 1}, "on_each_pair's_order": {"agree": 3, "disagree": 0}, "mean_difference": -10.8, "mean_absolute_difference_as_percent_of_the_mean_size": 61.1, "mean_absolute_difference_in_changes_between_members_as_percent_of_their_mean_size": 3.1}, "HSE06 against r²SCAN+rVV10": {"on_each_member's_sign": {"agree": 3, "disagree": 0}, "on_each_pair's_order": {"agree": 3, "disagree": 0}, "mean_difference": 5.03, "mean_absolute_difference_as_percent_of_the_mean_size": 28.4, "mean_absolute_difference_in_changes_between_members_as_percent_of_their_mean_size": 17.4}}}, {"quantity": "the polar phase's gap, in eV", "methods_and_checks": ["DFT, from structures that the learned potential PET-MAD proposed. Each semilocal functional has its own relaxations, and any other method is a single point on those of r²SCAN+rVV10. The gap counts a defect's level. The nearest checks against measurements follow. The HSE06 gap, against a film of Hf0.5Zr0.5O2: 6% too high on 1 value (mark 10%). This met our marks."], "members": [{"member": "Nb", "r²SCAN+rVV10": 3.52, "r²SCAN": 3.55, "PBEsol": 3.11, "LDA": 3.11, "HSE06": 4.49}, {"member": "Ta", "r²SCAN+rVV10": 3.83, "r²SCAN": 3.86, "PBEsol": 3.38, "LDA": 3.37, "HSE06": 4.82}, {"member": "V", "r²SCAN+rVV10": 2.38, "r²SCAN": 2.41, "PBEsol": 2.03, "LDA": 2.01, "HSE06": 3.74}], "agreement": {"margin": 0.03, "all methods": {"on_each_member's_sign": {"agree": 3, "disagree": 0}, "on_each_pair's_order": {"agree": 3, "disagree": 0}}, "r²SCAN against r²SCAN+rVV10": {"on_each_member's_sign": {"agree": 3, "disagree": 0}, "on_each_pair's_order": {"agree": 3, "disagree": 0}, "mean_difference": 0.03, "mean_absolute_difference_as_percent_of_the_mean_size": 0.9, "mean_absolute_difference_in_changes_between_members_as_percent_of_their_mean_size": 0.0}, "PBEsol against r²SCAN+rVV10": {"on_each_member's_sign": {"agree": 3, "disagree": 0}, "on_each_pair's_order": {"agree": 3, "disagree": 0}, "mean_difference": -0.403, "mean_absolute_difference_as_percent_of_the_mean_size": 12.4, "mean_absolute_difference_in_changes_between_members_as_percent_of_their_mean_size": 6.9}, "LDA against r²SCAN+rVV10": {"on_each_member's_sign": {"agree": 3, "disagree": 0}, "on_each_pair's_order": {"agree": 3, "disagree": 0}, "mean_difference": -0.413, "mean_absolute_difference_as_percent_of_the_mean_size": 12.7, "mean_absolute_difference_in_changes_between_members_as_percent_of_their_mean_size": 6.2}, "HSE06 against r²SCAN+rVV10": {"on_each_member's_sign": {"agree": 3, "disagree": 0}, "on_each_pair's_order": {"agree": 3, "disagree": 0}, "mean_difference": 1.11, "mean_absolute_difference_as_percent_of_the_mean_size": 34.1, "mean_absolute_difference_in_changes_between_members_as_percent_of_their_mean_size": 26.9}}}, {"quantity": "the barrier to uniform reversal by the tetragonal structure, in meV per formula unit", "methods_and_checks": ["DFT, from structures that the learned potential PET-MAD proposed. Each semilocal functional has its own relaxations, and any other method is a single point on those of r²SCAN+rVV10. A barrier is its top over the starting state, so it leaves out the larger climb from any lower structure on the way. Barriers have no measured values. The nearest checks against measurements follow, for r²SCAN+rVV10. The steepest slope of a uniform reversal's energy against its polarisation, on the route where it's least, against the coercive fields along c of (111) HfO2 films with Ce, Y or Zr: 7.7 times as large on 5 values (mark 50%). This missed our marks. Films switch by nuclei and moving walls."], "members": [{"member": "Nb", "r²SCAN+rVV10": 36.5, "r²SCAN": 35.0, "PBEsol": 37.0, "LDA": 36.5, "HSE06": 35.2}, {"member": "Ta", "r²SCAN+rVV10": 42.9, "r²SCAN": 41.6, "PBEsol": 42.7, "LDA": 40.2, "HSE06": 42.2}, {"member": "V", "r²SCAN+rVV10": 48.3, "r²SCAN": 46.8, "PBEsol": 46.3, "LDA": 45.5, "HSE06": 50.2}], "agreement": {"margin": 2.0, "all methods": {"on_each_member's_sign": {"agree": 3, "disagree": 0}, "on_each_pair's_order": {"agree": 3, "disagree": 0}}, "r²SCAN against r²SCAN+rVV10": {"on_each_member's_sign": {"agree": 3, "disagree": 0}, "on_each_pair's_order": {"agree": 3, "disagree": 0}, "mean_difference": -1.43, "mean_absolute_difference_as_percent_of_the_mean_size": 3.4, "mean_absolute_difference_in_changes_between_members_as_percent_of_their_mean_size": 1.7}, "PBEsol against r²SCAN+rVV10": {"on_each_member's_sign": {"agree": 3, "disagree": 0}, "on_each_pair's_order": {"agree": 3, "disagree": 0}, "mean_difference": -0.567, "mean_absolute_difference_as_percent_of_the_mean_size": 2.1, "mean_absolute_difference_in_changes_between_members_as_percent_of_their_mean_size": 21.2}, "LDA against r²SCAN+rVV10": {"on_each_member's_sign": {"agree": 3, "disagree": 0}, "on_each_pair's_order": {"agree": 3, "disagree": 0}, "mean_difference": -1.83, "mean_absolute_difference_as_percent_of_the_mean_size": 4.3, "mean_absolute_difference_in_changes_between_members_as_percent_of_their_mean_size": 23.7}, "HSE06 against r²SCAN+rVV10": {"on_each_member's_sign": {"agree": 3, "disagree": 0}, "on_each_pair's_order": {"agree": 3, "disagree": 0}, "mean_difference": -0.0333, "mean_absolute_difference_as_percent_of_the_mean_size": 3.1, "mean_absolute_difference_in_changes_between_members_as_percent_of_their_mean_size": 27.1}}}, {"quantity": "the barrier to uniform reversal across the cation planes, in meV per formula unit", "methods_and_checks": ["DFT, from structures that the learned potential PET-MAD proposed. Each semilocal functional has its own relaxations, and any other method is a single point on those of r²SCAN+rVV10. A barrier is its top over the starting state, so it leaves out the larger climb from any lower structure on the way. Barriers have no measured values. The nearest checks against measurements follow, for r²SCAN+rVV10. The steepest slope of a uniform reversal's energy against its polarisation, on the route where it's least, against the coercive fields along c of (111) HfO2 films with Ce, Y or Zr: 7.7 times as large on 5 values (mark 50%). This missed our marks. Films switch by nuclei and moving walls."], "members": [{"member": "Nb", "r²SCAN+rVV10": 126.9, "r²SCAN": 138.6, "PBEsol": 131.2, "LDA": 130.0, "HSE06": 158.1}, {"member": "Ta", "r²SCAN+rVV10": 129.6, "r²SCAN": 140.9, "PBEsol": 134.2, "LDA": 133.2, "HSE06": 160.9}, {"member": "V", "r²SCAN+rVV10": 121.0, "r²SCAN": 136.5, "PBEsol": 122.4, "LDA": 114.3, "HSE06": 156.6}], "agreement": {"margin": 2.0, "all methods": {"on_each_member's_sign": {"agree": 3, "disagree": 0}, "on_each_pair's_order": {"agree": 2, "disagree": 0, "too_close_to_tell": 1}}, "r²SCAN against r²SCAN+rVV10": {"on_each_member's_sign": {"agree": 3, "disagree": 0}, "on_each_pair's_order": {"agree": 3, "disagree": 0}, "mean_difference": 12.8, "mean_absolute_difference_as_percent_of_the_mean_size": 10.2, "mean_absolute_difference_in_changes_between_members_as_percent_of_their_mean_size": 48.8}, "PBEsol against r²SCAN+rVV10": {"on_each_member's_sign": {"agree": 3, "disagree": 0}, "on_each_pair's_order": {"agree": 3, "disagree": 0}, "mean_difference": 3.43, "mean_absolute_difference_as_percent_of_the_mean_size": 2.7, "mean_absolute_difference_in_changes_between_members_as_percent_of_their_mean_size": 37.2}, "LDA against r²SCAN+rVV10": {"on_each_member's_sign": {"agree": 3, "disagree": 0}, "on_each_pair's_order": {"agree": 3, "disagree": 0}, "mean_difference": 0.0, "mean_absolute_difference_as_percent_of_the_mean_size": 3.5, "mean_absolute_difference_in_changes_between_members_as_percent_of_their_mean_size": 119.8}, "HSE06 against r²SCAN+rVV10": {"on_each_member's_sign": {"agree": 3, "disagree": 0}, "on_each_pair's_order": {"agree": 2, "disagree": 0, "too_close_to_tell": 1}, "mean_difference": 32.7, "mean_absolute_difference_as_percent_of_the_mean_size": 26.0, "mean_absolute_difference_in_changes_between_members_as_percent_of_their_mean_size": 51.2}}}, {"quantity": "the barrier on the lowest free path found, in meV per formula unit", "methods_and_checks": ["DFT, from structures that the learned potential PET-MAD proposed. Each semilocal functional has its own relaxations, and any other method is a single point on those of r²SCAN+rVV10. A barrier is its top over the starting state, so it leaves out the larger climb from any lower structure on the way. On a free path the rows of atoms needn't reverse in step, so its barrier depends on the cell's size. The main method is r²SCAN+rVV10. The other methods have only the saddle that is highest in the main one. Barriers have no measured values. The nearest checks against measurements follow, for r²SCAN+rVV10. The steepest slope of a uniform reversal's energy against its polarisation, on the route where it's least, against the coercive fields along c of (111) HfO2 films with Ce, Y or Zr: 7.7 times as large on 5 values (mark 50%). This missed our marks. Films switch by nuclei and moving walls."], "members": [{"member": "Nb", "note": "Its rows are in step at its top.", "r²SCAN+rVV10": 36.0, "r²SCAN": 34.5, "PBEsol": 36.3, "LDA": 33.8, "HSE06": 34.5}, {"member": "Ta", "r²SCAN+rVV10": 41.9, "r²SCAN": 40.1, "PBEsol": 41.8, "LDA": 38.9, "HSE06": 40.6}, {"member": "V", "r²SCAN+rVV10": 19.7, "r²SCAN": 18.1, "PBEsol": 20.5, "LDA": 20.6, "HSE06": 20.0}], "agreement": {"margin": 2.0, "all methods": {"on_each_member's_sign": {"agree": 3, "disagree": 0}, "on_each_pair's_order": {"agree": 3, "disagree": 0}}, "r²SCAN against r²SCAN+rVV10": {"on_each_member's_sign": {"agree": 3, "disagree": 0}, "on_each_pair's_order": {"agree": 3, "disagree": 0}, "mean_difference": -1.63, "mean_absolute_difference_as_percent_of_the_mean_size": 5.0, "mean_absolute_difference_in_changes_between_members_as_percent_of_their_mean_size": 1.4}, "PBEsol against r²SCAN+rVV10": {"on_each_member's_sign": {"agree": 3, "disagree": 0}, "on_each_pair's_order": {"agree": 3, "disagree": 0}, "mean_difference": 0.333, "mean_absolute_difference_as_percent_of_the_mean_size": 1.2, "mean_absolute_difference_in_changes_between_members_as_percent_of_their_mean_size": 4.1}, "LDA against r²SCAN+rVV10": {"on_each_member's_sign": {"agree": 3, "disagree": 0}, "on_each_pair's_order": {"agree": 3, "disagree": 0}, "mean_difference": -1.43, "mean_absolute_difference_as_percent_of_the_mean_size": 6.3, "mean_absolute_difference_in_changes_between_members_as_percent_of_their_mean_size": 17.6}, "HSE06 against r²SCAN+rVV10": {"on_each_member's_sign": {"agree": 3, "disagree": 0}, "on_each_pair's_order": {"agree": 3, "disagree": 0}, "mean_difference": -0.833, "mean_absolute_difference_as_percent_of_the_mean_size": 3.2, "mean_absolute_difference_in_changes_between_members_as_percent_of_their_mean_size": 8.1}}}, {"quantity": "the polarisation that reverses by the tetragonal structure, in μC/cm²", "methods_and_checks": ["DFT, from structures that the learned potential PET-MAD proposed. Each semilocal functional has its own relaxations, and any other method is a single point on those of r²SCAN+rVV10. The nearest checks against measurements follow, for r²SCAN+rVV10. The polarisation by the tetragonal route, against spontaneous ones inferred from Y-doped HfO2 films: 12% off on 3 values (mark 20%). This met our marks. That polarisation, against √3 times the remanent one of (111) HfO2 films with Ce, Y or Zr: 2.1 times as large on 5 values (mark 20%); the changes are 46% off; 2 of 2 go the right way. This missed our marks. A remanent value counts only the part of a film that is polar and switches."], "members": [{"member": "Nb", "r²SCAN+rVV10": 53.0, "r²SCAN": 50.7, "PBEsol": 54.0, "LDA": 56.1}, {"member": "Ta", "r²SCAN+rVV10": 53.2, "r²SCAN": 51.1, "PBEsol": 54.2, "LDA": 56.2}, {"member": "V", "r²SCAN+rVV10": 48.7, "r²SCAN": 46.3, "PBEsol": 49.9, "LDA": 52.6}], "agreement": {"margin": 0.3, "all methods": {"on_each_member's_sign": {"agree": 3, "disagree": 0}, "on_each_pair's_order": {"agree": 2, "disagree": 0, "too_close_to_tell": 1}}, "r²SCAN against r²SCAN+rVV10": {"on_each_member's_sign": {"agree": 3, "disagree": 0}, "on_each_pair's_order": {"agree": 2, "disagree": 0, "too_close_to_tell": 1}, "mean_difference": -2.27, "mean_absolute_difference_as_percent_of_the_mean_size": 4.4, "mean_absolute_difference_in_changes_between_members_as_percent_of_their_mean_size": 6.7}, "PBEsol against r²SCAN+rVV10": {"on_each_member's_sign": {"agree": 3, "disagree": 0}, "on_each_pair's_order": {"agree": 2, "disagree": 0, "too_close_to_tell": 1}, "mean_difference": 1.07, "mean_absolute_difference_as_percent_of_the_mean_size": 2.1, "mean_absolute_difference_in_changes_between_members_as_percent_of_their_mean_size": 4.4}, "LDA against r²SCAN+rVV10": {"on_each_member's_sign": {"agree": 3, "disagree": 0}, "on_each_pair's_order": {"agree": 2, "disagree": 0, "too_close_to_tell": 1}, "mean_difference": 3.33, "mean_absolute_difference_as_percent_of_the_mean_size": 6.5, "mean_absolute_difference_in_changes_between_members_as_percent_of_their_mean_size": 20.0}}}, {"quantity": "the polarisation that reverses across the cation planes, in μC/cm²", "methods_and_checks": ["DFT, from structures that the learned potential PET-MAD proposed. Each semilocal functional has its own relaxations, and any other method is a single point on those of r²SCAN+rVV10. The nearest checks against measurements follow, for r²SCAN+rVV10. The polarisation by the tetragonal route, against spontaneous ones inferred from Y-doped HfO2 films: 12% off on 3 values (mark 20%). This met our marks. That polarisation, against √3 times the remanent one of (111) HfO2 films with Ce, Y or Zr: 2.1 times as large on 5 values (mark 20%); the changes are 46% off; 2 of 2 go the right way. This missed our marks. A remanent value counts only the part of a film that is polar and switches."], "members": [{"member": "Nb", "r²SCAN+rVV10": 66.2, "r²SCAN": 67.7, "PBEsol": 65.9, "LDA": 65.9}, {"member": "Ta", "r²SCAN+rVV10": 66.6, "r²SCAN": 68.0, "PBEsol": 66.3, "LDA": 66.2}, {"member": "V", "r²SCAN+rVV10": 71.8, "r²SCAN": 73.8, "PBEsol": 71.3, "LDA": 69.9}], "agreement": {"margin": 0.3, "all methods": {"on_each_member's_sign": {"agree": 3, "disagree": 0}, "on_each_pair's_order": {"agree": 2, "disagree": 0, "too_close_to_tell": 1}}, "r²SCAN against r²SCAN+rVV10": {"on_each_member's_sign": {"agree": 3, "disagree": 0}, "on_each_pair's_order": {"agree": 2, "disagree": 0, "too_close_to_tell": 1}, "mean_difference": 1.63, "mean_absolute_difference_as_percent_of_the_mean_size": 2.4, "mean_absolute_difference_in_changes_between_members_as_percent_of_their_mean_size": 10.7}, "PBEsol against r²SCAN+rVV10": {"on_each_member's_sign": {"agree": 3, "disagree": 0}, "on_each_pair's_order": {"agree": 3, "disagree": 0}, "mean_difference": -0.367, "mean_absolute_difference_as_percent_of_the_mean_size": 0.5, "mean_absolute_difference_in_changes_between_members_as_percent_of_their_mean_size": 3.6}, "LDA against r²SCAN+rVV10": {"on_each_member's_sign": {"agree": 3, "disagree": 0}, "on_each_pair's_order": {"agree": 2, "disagree": 0, "too_close_to_tell": 1}, "mean_difference": -0.867, "mean_absolute_difference_as_percent_of_the_mean_size": 1.3, "mean_absolute_difference_in_changes_between_members_as_percent_of_their_mean_size": 28.6}}}]}